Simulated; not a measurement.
{"series": "Sb in place of Si at the grain boundaries of MoSi2 (C11b)", "what_changes": "the boundary", "about": "These values are gathered from the members' own records, and the series may have further members that aren't given here. A pair of members is compared in the methods that have both. The methods disagree on it if two put it in opposite orders, each by more than any stated margin, and it's otherwise too close to tell if one is within that margin. Signs are counted likewise. A percentage is null where the mean size is within the margin. Agreement between methods doesn't show that they're right.", "quantities": [{"quantity": "segregation energy, in eV: the guest's lowest form at the boundary less its lowest in the bulk, so negative where it's bound", "methods_and_checks": [{"for": ["(103)[010] symmetric tilt boundary", "(211) twin boundary", "(114)[1-10] symmetric tilt boundary"], "about": "r²SCAN relaxations, from a learned potential's search, with the other methods as single points on those structures, scaled to their own lattices. They're at 0 K, with one guest in a small periodic cell. A guest is kept to its named sort of site, in the bulk too, though it may prefer another. In our tests on 6 cases in conducting compounds, twice the area moved the lowest segregation energy by 0.03 eV on average (3% of the mean size, and at most 0.05 eV), and the change in the work of separation by 0.02 eV on average (2% of the mean size, and at most 0.03 eV). Harder searches on other potentials found a form over 0.05 eV lower, in the bulk or at the boundary, in 1 of 20 random cases, and on the faces in 1 of 20. The wider cells were of NiAl, RuAl and TiN, the searches were in those, ZrN and TaN, and neither had a silicide or an antisite. The perfect crystal's energy, from which a segregation energy counts, is corrected to a cell of 432 sites, by a method's own change there, or else by that of r²SCAN (or RPBE, for RPBE+D4). In MoSi2 and WSi2 a defect's energy can converge slowly with the cell's size. So a weak binding's sign may differ at a lower coverage. Too few measurements could be compared to pass or fail our segregation energies in conducting compounds. Against the only one, a loosely measured free energy in NiAl, r²SCAN bound the guest too strongly, by 438% of the measured size."}, {"for": ["(112)[1-10] symmetric tilt boundary"], "about": "r²SCAN relaxations, from a learned potential's search, with the other methods as single points on those structures, scaled to their own lattices. They're at 0 K, with one guest in a small periodic cell. A guest is kept to its named sort of site, in the bulk too, though it may prefer another. In our tests on 6 cases in conducting compounds, twice the area moved the lowest segregation energy by 0.03 eV on average (3% of the mean size, and at most 0.05 eV), and the change in the work of separation by 0.02 eV on average (2% of the mean size, and at most 0.03 eV). Harder searches on other potentials found a form over 0.05 eV lower, in the bulk or at the boundary, in 1 of 20 random cases, and on the faces in 1 of 20. The wider cells were of NiAl, RuAl and TiN, the searches were in those, ZrN and TaN, and neither had a silicide or an antisite. In MoSi2 and WSi2 a defect's energy can converge slowly with the cell's size. So a weak binding's sign may differ at a lower coverage. For Si sites at this twin the two cells' errors mostly cancel, so the perfect crystal's usual cell is kept. Too few measurements could be compared to pass or fail our segregation energies in conducting compounds. Against the only one, a loosely measured free energy in NiAl, r²SCAN bound the guest too strongly, by 438% of the measured size."}], "members": [{"member": "(103)[010] symmetric tilt boundary", "r²SCAN": -0.05, "PBEsol": -0.07, "RPBE": -0.09}, {"member": "(211) twin boundary", "r²SCAN": -0.99, "PBEsol": -1.01, "RPBE": -1.03}, {"member": "(112)[1-10] symmetric tilt boundary", "r²SCAN": -0.9, "PBEsol": -0.99, "RPBE": -0.94}, {"member": "(114)[1-10] symmetric tilt boundary", "r²SCAN": -0.91, "PBEsol": -0.94, "RPBE": -0.98}], "agreement": {"margin": 0.05, "all methods": {"on_each_member's_sign": {"agree": 3, "disagree": 0, "too_close_to_tell": 1}, "on_each_pair's_order": {"agree": 3, "disagree": 0, "too_close_to_tell": 3}}, "PBEsol against r²SCAN": {"on_each_member's_sign": {"agree": 3, "disagree": 0, "too_close_to_tell": 1}, "on_each_pair's_order": {"agree": 4, "disagree": 0, "too_close_to_tell": 2}, "mean_difference": -0.04, "mean_absolute_difference_as_percent_of_the_mean_size": 5.6, "mean_absolute_difference_in_changes_between_members_as_percent_of_their_mean_size": 7.8}, "RPBE against r²SCAN": {"on_each_member's_sign": {"agree": 3, "disagree": 0, "too_close_to_tell": 1}, "on_each_pair's_order": {"agree": 4, "disagree": 0, "too_close_to_tell": 2}, "mean_difference": -0.0475, "mean_absolute_difference_as_percent_of_the_mean_size": 6.7, "mean_absolute_difference_in_changes_between_members_as_percent_of_their_mean_size": 3.2}}}, {"quantity": "change in the ideal work of separation, in eV for each guest, when the boundary is parted into two free faces, with the guest in its lowest form on or just under either face", "methods_and_checks": ["r²SCAN relaxations, from a learned potential's search, with the other methods as single points on those structures, scaled to their own lattices. They're at 0 K, with one guest in a small periodic cell. A guest is kept to its named sort of site, in the bulk too, though it may prefer another. In our tests on 6 cases in conducting compounds, twice the area moved the lowest segregation energy by 0.03 eV on average (3% of the mean size, and at most 0.05 eV), and the change in the work of separation by 0.02 eV on average (2% of the mean size, and at most 0.03 eV). Harder searches on other potentials found a form over 0.05 eV lower, in the bulk or at the boundary, in 1 of 20 random cases, and on the faces in 1 of 20. The wider cells were of NiAl, RuAl and TiN, the searches were in those, ZrN and TaN, and neither had a silicide or an antisite. Too few measurements could be compared to pass or fail our changes to cohesion in conducting compounds. r²SCAN had the right sign for 0 of 2 guests that mechanical tests find to strengthen NiAl's boundaries, or for 2 of 2 with the guest left where the cut finds it. No other compound was checked."], "members": [{"member": "(103)[010] symmetric tilt boundary", "r²SCAN": -2.4, "PBEsol": -2.28, "RPBE": -2.28}, {"member": "(211) twin boundary", "r²SCAN": -2.02, "PBEsol": -1.8, "RPBE": -1.83}, {"member": "(112)[1-10] symmetric tilt boundary", "r²SCAN": -2.0, "PBEsol": -1.76, "RPBE": -1.82}, {"member": "(114)[1-10] symmetric tilt boundary", "note": "Relaxed again without the guest, the host of the lowest form on the faces ends in another form, 0.39 eV below the clean parted cell in r²SCAN. The guest's energies there count from that host. If it takes that form only once the guest has gone, they're too high by as much. In r²SCAN, on the faces, the cell without the guest is magnetic, which may be an artefact. So its faces are metastable, and the value of a guest that disturbs them is unsure by up to about 0.4 eV.", "r²SCAN": -2.26, "PBEsol": -2.03, "RPBE": -2.01}], "agreement": {"margin": 0.05, "all methods": {"on_each_member's_sign": {"agree": 4, "disagree": 0}, "on_each_pair's_order": {"agree": 5, "disagree": 0, "too_close_to_tell": 1}}, "PBEsol against r²SCAN": {"on_each_member's_sign": {"agree": 4, "disagree": 0}, "on_each_pair's_order": {"agree": 5, "disagree": 0, "too_close_to_tell": 1}, "mean_difference": 0.203, "mean_absolute_difference_as_percent_of_the_mean_size": 9.3, "mean_absolute_difference_in_changes_between_members_as_percent_of_their_mean_size": 25.7}, "RPBE against r²SCAN": {"on_each_member's_sign": {"agree": 4, "disagree": 0}, "on_each_pair's_order": {"agree": 5, "disagree": 0, "too_close_to_tell": 1}, "mean_difference": 0.185, "mean_absolute_difference_as_percent_of_the_mean_size": 8.5, "mean_absolute_difference_in_changes_between_members_as_percent_of_their_mean_size": 27.8}}}]}